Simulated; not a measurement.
{"formula": "Hf2VAuN", "space_group": "P4/mmm", "property": "optical response and colour of a metal", "method": {"name": "r²SCAN", "program": "dft", "known_error": "In our tests on 21 metals, its reflectance near 633 nm missed the measured one by 4 percentage points in the median, but by 19 to 28 in copper, TiN and AuAl₂, and in an earlier test by 38 in VN."}, "notes": ["The spectrum is that of independent particles, without local fields or spin–orbit coupling. The free electrons' damping isn't calculated, but taken as 0.1 eV. The transitions between bands are smeared by 0.1 eV, and their lifetimes, which would smooth peaks and dips, are left out.", "A reflectance is a flat surface's at normal incidence, and the colour is that of its mirror reflection in daylight. They and ε are means over polarisations. The film is free-standing and has that mean ε, and the sunlight is AM1.5G. The sphere is far smaller than the wavelength, and a value for a range is a mean over photon energy.", "r²SCAN puts the filled d bands of Au too high, so any transitions from them begin too low, in a true metal by some tenths of an eV. These are the figures of the magnetic order that is given, and can change much with that order. The plasma energy and colour can be far off if the moments are false.", "The lowest plasmon is taken as the first energy at which ε₁ rises through zero with an ε₂ under 2, or under 5 if that zero is sharp. The strongest peak of energy loss can lie far higher. Over 8 eV ε₁ often grazes zero, so the plasmon can be many eV wide, and another zero could have counted. Its energy hasn't been tested against measurement.", "The remaining notes are on the crystal's structure and ground state.", "r²SCAN can give a metal moments that are too large, or that the real one lacks, and can choose the wrong order."], "values": {"unscreened_plasma_energy_of_free_electrons_eV": 3.31, "polarisation_of_plasmon_and_onset": "none, as they are those of the mean ε", "lowest_plasmon_eV": 13.6, "interband_onset_eV": null, "reflectance_percent": {"450 nm": 53, "550 nm": 49, "633 nm": 48, "650 nm": 49}, "permittivity_at_633_nm": {"ε1": 9.2, "ε2": 20}, "interband_ε2": {"0.5 eV": 22, "0.75 eV": 24, "1 eV": 15, "1.25 eV": 17, "1.5 eV": 17, "2 eV": 20, "3 eV": 13, "5 eV": 7.6}, "colour_CIELAB": {"L*": 76, "a*": -1, "b*": -4, "C*": 4}, "sunlight_absorbed_by_an_opaque_piece_percent": 51, "daylight_through_a_10_nm_film_percent": 21, "width_of_hyperbolic_range_eV": 0.0, "absorption_of_a_small_sphere_in_water_um2_per_um3": {"400 to 700 nm": 13, "700 to 1350 nm": 4.9}, "mean_interband_ε2_from_800_to_2500_nm": 19}, "structure": {"cell": {"a": 4.385, "c": 4.05}, "sites": [["Hf", "2e", 0, 0.5, 0.5], ["V", "1a", 0, 0, 0], ["Au", "1c", 0.5, 0.5, 0], ["N", "1b", 0, 0, 0.5]], "relaxed_in": "r²SCAN", "starting_structure": "a calculated one from the Alexandria database"}, "ground_state": {"method": "r²SCAN", "program": "dft", "energy_above_hull_meV_per_atom": 32, "magnetic_order": "antiferromagnetic"}, "notes_on_the_results": {"notes": ["The free electrons' plasma energy is 3.31 eV (3.3 across c and 3.4 along c). The mean ε₁ first rises through zero at 0.63 eV, but with an ε₂ of 28 that is too damped to count as a plasmon. The lowest zero that is sharp, or has little loss, is the plasmon at 13.60 eV.", "Up to 8 eV, the mean ε₂ of the transitions between bands has local peaks of 24 at 0.6 eV, 24 at 2.4 eV and 9.1 at 6.6 eV. It is already over 1 at 0.3 eV, the lowest energy that is looked at, so no onset is given. A clear window, in which it stays under 1 just above the plasmon, is looked for only where the plasmon lies under 5 eV.", "At 633 nm, depending on the polarisation, it reflects 51% across c and 44% along c, a contrast of 6 points by the unrounded values.", "Between 0.5 and 5 eV, a small sphere of it in water absorbs with its most prominent peak at 4.24 eV, where its cross-section for each volume is 54 μm² per μm³ and ε is −0.29 + 5.6i for the polarisation that absorbs most. The sphere's plasmon needs ε₁ near −3.5 and a small ε₂.", "From 0.57 eV to 0.87 eV, ε₁ is negative for one polarisation and positive for another, and that is the widest of several such stretches. But to count as hyperbolic it has to be larger in size than ε₂ in both, and no such range is 0.05 eV wide. Within that stretch it comes nearest at 0.59 eV, where ε is −4.8 + 32i across c and 3.3 + 22i along c."]}, "run_times": {"this_property": ["r²SCAN single point with independent-particle optics (10 atoms, 576 k-points, 168 bands, k·p interpolation between the k-points, spin-polarised): 74 s on 16 vCPUs (AMD EPYC)."]}}